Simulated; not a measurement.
{"formula": "NaTl2NpCl8", "space_group": "P2/m", "property": "band gap", "method": {"name": "HSE06, without phonons or spin–orbit coupling", "program": "dft", "known_error": "We have no test on such magnets, and in our tests on four magnetic dioxides of actinides HSE06 missed the measured gap by 0.3 eV on average."}, "notes": ["The least direct gap is taken within one spin.", "Spin–orbit coupling, which is left out, may narrow or close this gap.", "In our tests on 202 insulators with thallium, it took 0.15 eV off the gap in the median, and up to 1.0.", "HSE06's band edges were sought on its k-mesh, at points where the ground state's bands lie at or near their edges, and where its own levels pointed to a narrower gap. So a place that symmetry doesn't fix is usually taken from those bands, and is only rough.", "HSE06 with spin–orbit coupling isn't set up here for magnets.", "Coordinates of k are in the reciprocal axes of the conventional cell.", "The remaining notes are on the crystal's structure and ground state.", "A partly filled 5f shell has several states in r²SCAN, and a calculation can end in one that is up to 0.1 eV per atom above the lowest, with another gap and another ranking of the magnetic orders.", "The ground state's moments on neptunium are the spins alone, without the orbital moments that spin–orbit coupling brings. The real moments on neptunium, and their order, may be quite different, or they may vanish.", "r²SCAN+rVV10 can give a metal moments that are too large, or that the real one lacks, and can choose the wrong order."], "caution": "Some of these results are doubtful; see the notes after them.", "values": {"band_gap_eV": 0.29, "gap_type": "indirect, but nearly direct", "valence_top_at": "near k = (0.45, 0.5, −0.32)", "conduction_bottom_at": "zone-boundary point k = (0.5, 0.5, −0.5)", "least_direct_gap_eV": 0.31, "least_direct_gap_at": "zone-boundary point k = (0.5, 0.5, −0.5)", "band_gap_with_spin_orbit_eV": null}, "structure": {"cell": {"a": 6.473, "b": 8.554, "c": 6.645, "beta": 91.97}, "sites": [["Na", "1a", 0, 0, 0], ["Tl", "2l", 0.5, 0.2424, 0.5], ["Np", "1b", 0, 0.5, 0], ["Cl", "2m", 0.2555, 0, 0.3375], ["Cl", "2n", 0.2091, 0.5, 0.3394], ["Cl", "4o", 0.2341, 0.2743, 0.8725]], "relaxed_in": "r²SCAN+rVV10", "starting_structure": "a calculated one from the Alexandria database"}, "ground_state": {"method": "r²SCAN+rVV10", "program": "dft", "energy_above_hull_meV_per_atom": 108, "band_gap_eV": 0.0, "band_gap_with_spin_orbit_eV": 0.0, "magnetic_order": "ferromagnetic", "kind_of_order_is_decided_in_this_method": false}, "notes_on_the_results": {"notes": ["At their nearest, the two edges' k-points lie 0.18 Å⁻¹ apart.", "Both edges belong to the majority spin.", "HSE06's state is the lower of two that were found with the d or f orbitals filled differently, by 13 meV per atom.", "The remaining notes are on the crystal's structure and ground state.", "The crystal's strongest bonds, judged by their lengths, formed layers before its relaxation, and now form a three-dimensional network.", "The magnetic order is undecided, since the lowest states are too close to rank with confidence.", "r²SCAN puts the filled 5f levels of neptunium too high and the empty ones too low, which can close a gap, and then makes its magnetic order unreliable. Such salts are usually insulators, so the real crystal may well have a gap."]}, "run_times": {"this_property": ["HSE06 single point with band energies, 3 runs (12 atoms, 54 k-points, spin-polarised): from 6.7 min to 11 min (both of those: bands at 8 k-points) on 32 vCPUs (Intel Xeon), summing to 25 min.", "PBEsol+U single point, 3 runs (12 atoms, 8 k-points, spin-polarised): 26 s to 2.8 min each on 4 vCPUs (Intel Xeon), summing to 3.9 min.", "PBEsol+U search for the lowest filling of the orbitals (12 atoms, 8 k-points, spin-polarised, light settings): 2.6 min on 4 vCPUs (Intel Xeon).", "Together these used 14 vCPU-hours."]}}